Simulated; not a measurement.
{"formula": "FeCo3", "space_group": "Fm-3m", "property": "dilute substitutional solute", "of": {"solute": "Ge"}, "method": {"name": "r²SCAN supercell, relaxed in a fixed cell and corrected for its strain", "program": "dft", "known_error": "In pure non-magnetic metals, plain r²SCAN missed 22 measured heats of solution by 0.13 eV on average and up to 0.5, 32 changes of volume by 0.6 Å³ and up to 3.8, with transition metals' the worst, and 18 bindings with a vacancy by 0.07 eV and up to 0.2, and all three heats at saturation were 0.3 to 0.7 eV too high; no compound was checked; no magnet was checked in this functional."}, "notes": ["One atom of Ge took the place of one of Co or Fe in a ferromagnetic supercell of 64 atoms that repeats every 9.8 Å, and the atoms were relaxed in the fixed cell. Each of three unlike sites was calculated.", "No site between the atoms was calculated. Each relaxation kept its starting symmetry, so a lower form with less would have been missed. Zero-point motion and the entropy of vibrations are left out.", "An element's sites are numbered in the order in which the structure lists them.", "The remaining notes are on the crystal's structure and ground state.", "r²SCAN puts the magnetic metals Cr, Fe and Co too low in energy beside many of their compounds, so one that has been made can seem unstable, most of all where that element is among its competing phases.", "r²SCAN can give a metal moments that are too large, or that the real one lacks, and can choose the wrong order."], "values": {"replaces": "Co", "site": ["Co", "4b", 0.5, 0.5, 0.5], "heat_of_solution_from_its_element_eV": -0.35, "chemical_potential_of_the_replaced_atom_for_that_heat_from_its_element_eV": 0.0, "heat_of_solution_at_saturation_eV": 0.03, "change_of_volume_Å3_per_solute_atom": 2.1}, "structure": {"cell": {"a": 5.634}, "sites": [["Fe", "4a", 0, 0, 0], ["Co", "4b", 0.5, 0.5, 0.5], ["Co", "8c", 0.25, 0.25, 0.25]], "relaxed_in": "r²SCAN", "starting_structure": "an ordered model of a disordered alloy, made by putting other elements into a structure from the Materials Project or the Crystallography Open Database and relaxing it with the learned potential PET-OMat"}, "ground_state": {"method": "r²SCAN", "program": "dft", "energy_above_hull_meV_per_atom": 29, "magnetic_order": "ferromagnetic"}, "notes_on_the_results": {"notes": ["Its heat of solution on Co1 is −0.35 eV, counted from Ge (space group Fd-3m), so dissolving it gives off heat. That is for the growth of the host that favours the solute most, with a chemical potential, counted from the element at 0 K, of 0.00 eV for Co, in equilibrium with solid Fe₃Co₄ from Alexandria. It would be −0.03 eV on Fe and 0.38 eV on Co2, in the growth that favours each. At saturation the heat on Co1 is 0.03 eV, with chemical potentials, counted from the elements at 0 K, of −0.38 eV for Ge and 0.00 eV for Co, in equilibrium with solid Co₂FeGe from the Materials Project. The higher that is, the less dissolves. The host lies 29 meV per atom above its competing phases, which set the chemical potentials. Its own atoms' are on average that much higher, and one element's may be several times that, which would shift the heats.", "Relaxing moves the nearest atoms: 8 Co by 0.03 Å outwards on average; 6 Fe by 0.01 Å outwards on average. By the cell's stress and the host's bulk modulus, each atom of Ge would swell the crystal by 2.1 Å³, or 19% of a mean atom's volume. The Ge has next to no moment. It changes the crystal's net moment by −2.57 μB."]}, "run_times": {"this_property": ["Choice of a supercell: 4 s on 16 vCPUs (Intel Xeon).", "r²SCAN single point, 3 runs (4 atoms, 3,456 k-points, spin-polarised): 10 s each on 4 vCPUs (AMD EPYC), summing to 30 s.", "r²SCAN single point, 3 runs (64 atoms, 6×6×6 k-mesh, spin-polarised): 1.7 to 3.6 min each on 16 vCPUs (AMD EPYC), summing to 7.8 min.", "r²SCAN relaxation in a fixed cell, 6 runs (64 atoms, 3×3×3 k-mesh, spin-polarised): from 47 s to 84 s (both of those: 4 steps) on 16 vCPUs (AMD EPYC), summing to 6.2 min.", "Together these used 3.8 vCPU-hours.", "Its runs, timed or not, include those on the perfect crystal, but not any shared ones behind its elements' energies and its competing phases."]}}